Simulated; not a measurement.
{"formula": "ZnNiTiO4", "space_group": "Imma", "property": "lattice thermal conductivity", "of": {"temperature_K": 300}, "method": {"name": "the phonons' Boltzmann equation with three-phonon, four-phonon and isotope scattering but none by spins, and wave-like tunnelling between branches, on forces from r²SCAN+U", "program": "The DFT code, phono3py 4.13 and FourPhonon 1.3, with our own scripts for the force constants", "known_error": "In our test of r²SCAN near 300 K on 44 crystals that are bonded in three dimensions, it lay typically 13% above single crystals' measured values and 50% above polycrystals', and one in ten was off by a factor of 2. None of those was a metal or a magnet, or held hydrogen."}, "notes": ["The conductivity is a mean over directions, for the perfect lattice as it is at 0 K, whether or not that survives to this temperature.", "The force constants were fitted to the forces in 50 randomly displaced supercells, with Born charges found by perturbation theory with PBEsol+U, on the crystal as relaxed in that, with a U of 6.2 eV on Ni.", "The forces are those of the antiferromagnetic state that was calculated, at 0 K. Heat that the spins carry is left out, and so is their scattering of phonons. That scattering would lower the lattice's part, above all where the spins are disordered. In our test at 300 K, MnF₂, MnO and MnTe, and NiO and Fe₂O₃ with a U, came out at 0.7 to 1.4 times their measured conductivities, but Cr₂O₃ at 3.4 times.", "The strongest bonds set the cubic forces' share, which says little of a loosely held atom.", "The carriers' medians are weighted by the heat that each mode carries, and that of the free path needn't be the product of the other two. These medians follow whichever modes still carry the heat, so more scattering can raise them.", "Branches are counted from the lowest at each wavevector.", "The phonons' mesh has 490 wavevectors, and a listed mode's share of the heat is that of all its equivalent wavevectors together. The modes nearest Γ also stand for the longer waves that the mesh misses, so their shares, and those of the lowest frequencies, depend on the mesh.", "Tunnelling between branches is in the conductivity, and is left out of the shares of the heat and of the medians.", "The crystal is taken as perfectly ordered, and any mixing of its elements on one kind of site, as in a solid solution, would usually lower the conductivity, and greatly if their masses differ widely.", "The heat capacity and the diffusivity too are the vibrations' alone.", "Wavevectors q are in the reciprocal axes of the conventional cell.", "The remaining notes are on the crystal's structure and ground state.", "In our tests on oxides of divalent Mn or Ni, the gap in r²SCAN with a U was mostly too narrow, by up to 1.8 eV.", "r²SCAN+U can choose the wrong magnetic order, or give one to a crystal that really has none."], "values": {"conductivity_W_per_m_K": 12, "conductivity_by_axis_W_per_m_K": {"a": 11, "b": 15, "c": 9.4}, "isotopically_pure_conductivity_W_per_m_K": 12, "conductivity_in_100_nm_grains_W_per_m_K": 6.5, "conductivity_by_axis_within_one_100_nm_grain_W_per_m_K": {"a": 5.6, "b": 9.0, "c": 4.9}, "frequency_below_which_heat_is_carried_in_100_nm_grains_cm-1": {"50%": 91, "90%": 275}, "percent_of_heat_by_the_lowest_three_branches_in_100_nm_grains": 64, "lattice_thermal_diffusivity_mm2_per_s": 3.9, "isochoric_heat_capacity_MJ_per_m3_K": 3.0, "heat_carriers": {"median_free_path_nm": 79, "median_speed_km_per_s": 3.6, "median_lifetime_ps": 21, "percent_of_heat_capacity_that_carries_half_the_heat": 0.55}, "frequency_below_which_heat_is_carried_cm-1": {"50%": 65, "90%": 210}, "percent_of_heat_by_frequency_cm-1": {"0 to 50": 30, "50 to 100": 46, "100 to 150": 9, "150 to 200": 4, "200 to 250": 5, "250 to 300": 2, "over 300": 4}, "percent_of_heat_by_branch": {"1": 28, "2": 35, "3": 17, "4": 2, "5": 2, "6": 1, "7 to 42": 15}, "modes_that_carry_the_most_heat": [{"branch": 2, "at": "q = (0, 1/7, 0)", "equivalent_wavevectors": 2, "frequency_cm-1": 32, "speed_km_per_s": 4.0, "lifetime_ps": 140, "percent_of_heat": 4.5}, {"branch": 3, "at": "q = (1/7, 0, 0)", "equivalent_wavevectors": 2, "frequency_cm-1": 57, "speed_km_per_s": 6.9, "lifetime_ps": 48, "percent_of_heat": 4.3}, {"branch": 2, "at": "q = (1/7, 1/7, 0)", "equivalent_wavevectors": 4, "frequency_cm-1": 47, "speed_km_per_s": 3.9, "lifetime_ps": 75, "percent_of_heat": 3.8}, {"branch": 1, "at": "q = (0, 0, 1/5)", "equivalent_wavevectors": 2, "frequency_cm-1": 31, "speed_km_per_s": 3.7, "lifetime_ps": 130, "percent_of_heat": 3.5}, {"branch": 2, "at": "q = (1/7, 1/7, 1/5)", "equivalent_wavevectors": 8, "frequency_cm-1": 57, "speed_km_per_s": 3.9, "lifetime_ps": 37, "percent_of_heat": 3.3}, {"branch": 3, "at": "q = (0, 0, 1/5)", "equivalent_wavevectors": 2, "frequency_cm-1": 54, "speed_km_per_s": 6.7, "lifetime_ps": 38, "percent_of_heat": 3.1}, {"branch": 2, "at": "q = (1/7, 0, 0)", "equivalent_wavevectors": 2, "frequency_cm-1": 31, "speed_km_per_s": 3.8, "lifetime_ps": 110, "percent_of_heat": 3.0}, {"branch": 1, "at": "q = (1/7, 1/7, 0)", "equivalent_wavevectors": 4, "frequency_cm-1": 44, "speed_km_per_s": 3.7, "lifetime_ps": 65, "percent_of_heat": 2.9}], "heat_capacity_weighted_anharmonic_linewidth_percent_of_frequency": 3.6, "cubic_forces_at_classical_thermal_displacements_percent_of_harmonic": 17, "four_phonon_percent_of_heat_carrying_phonons_scattering": 11, "tunnelling_percent_of_conductivity": 5}, "structure": {"cell": {"a": 5.895, "b": 5.98, "c": 8.424}, "sites": [["Zn", "4e", 0, 0.25, 0.6353], ["Ni", "4c", 0.25, 0.25, 0.25], ["Ti", "4a", 0, 0, 0], ["O", "8h", 0, 0.0142, 0.2296], ["O", "8i", 0.224, 0.25, 0.0005]], "relaxed_in": "r²SCAN+U (U = 2.4 eV on Ni and 1.4 eV on Ti)", "starting_structure": "a calculated one from the Alexandria database"}, "ground_state": {"method": "r²SCAN+U", "program": "dft", "energy_above_hull_meV_per_atom": 18, "magnetic_order": "antiferromagnetic"}, "notes_on_the_results": {"notes": ["The conductivity would be 16% higher without four-phonon scattering, and 1% lower in the relaxation-time approximation.", "Our own correction for the longest sound waves, which phono3py's mesh samples poorly, gives 17% of the conductivity.", "The grains' walls are taken to scatter every phonon. The conductivity in grains includes 0.62 W/(m K) of tunnelling, which was calculated again with the walls' scattering added to the modes' widths. The values by axis within one grain include tunnelling.", "Tunnelling isn't calculated again for the mean values without four-phonon scattering and with one isotope of each element, but is held at 0.62 W/(m K).", "By the fitted force constants, the lowest optical mode at Γ is 93 cm⁻¹, moving the atoms mostly along a, with 94% of its kinetic energy on Ti; and the lowest mode of the waves that double the cell, at q = (1/2, 0, 1/2), is 77 cm⁻¹, moving the atoms mostly along b, with 71% of its kinetic energy on Ti, 15% on Zn and 12% on O. A mode can be low because its atoms are heavy, so these shares needn't show which atom is held most loosely.", "A separate calculation of its harmonic spectrum, by frozen waves, found no imaginary mode at its own wavevectors.", "The remaining notes are on the crystal's structure and ground state.", "The crystal lies 18 meV per atom above another structure of this formula, one built by analogy with a form of ZnNiGeO₄, in space group P4_122."]}, "run_times": {"this_property": ["Drawing of randomly displaced supercells: 3 s on 4 vCPUs (AMD EPYC).", "r²SCAN+U single point, 54 runs (spin-polarised): from 25 s (84 atoms, 2×2×2 k-mesh) to 2.9 min (140 atoms, 12 k-points) on 16 vCPUs (AMD EPYC), summing to 61 min.", "PBEsol+U single point (28 atoms, 36 k-points, spin-polarised): 20 s on 4 vCPUs (AMD EPYC).", "PBEsol+U single point (28 atoms, 150 k-points, spin-polarised): 16 s on 16 vCPUs (AMD EPYC).", "PBEsol+U relaxation (28 atoms, 36 k-points, spin-polarised, 5 steps): 14 s on 16 vCPUs (AMD EPYC).", "PBEsol+U single point with band energies, 3 runs (28 atoms, 150 k-points, spin-polarised): from 17 s (bands at 7 k-points) to 29 s (bands at 72 k-points) on 16 vCPUs (AMD EPYC), summing to 64 s.", "PBEsol+U DFPT permittivity and Born charges with their ground state (28 atoms, 72 k-points, further k-points of its own for the field's response, spin-polarised): 1.7 min on 16 vCPUs (AMD EPYC).", "phono3py and FourPhonon, phonon Boltzmann transport with three-phonon scattering and randomly sampled four-phonon processes, after a fit of force constants to given forces (14 atoms, 490 three-phonon q-points): 4.0 min on 16 vCPUs (AMD EPYC).", "Together these used 18 vCPU-hours."]}}